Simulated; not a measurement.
{"formula": "TaNb2WTe8", "space_group": "Imm2", "property": "relaxed structure and formation energy", "method": {"name": "r²SCAN+rVV10", "program": "dft", "known_error": "On layered crystals in our tests, it missed measured formation enthalpies by 0.08 eV per atom and volumes by 1.9% on average. Its competing phases and elements may have used any of our builds. Put on one zero, their energies agreed within 0.13 meV per atom in nine of ten, but about one magnetic run in fifty ended in another state."}, "notes": ["A learned potential took the relaxation's first steps, and DFT finished it. No distortion of lower symmetry was looked for, except any that an order of spins or orbitals brings, so the crystal may be unstable against one.", "The values with spin–orbit coupling rest on a further run, with no atom moved and the spins started along c. All the others leave it out.", "The hull is built from a list of measured and predicted phases of these elements, in the same method. Most of those were relaxed by a learned potential and then loosely by DFT, which in a few left the potential's cell as it was.", "In our tests the cohesive energies of 22 transition metals missed by 0.4 eV per atom on average, and a compound carries its elements' errors in proportion.", "A label such as Te1 counts that element's sites, in the structure's order.", "The formation energy is relative to bcc Ta, bcc Nb, bcc W and trigonal Te.", "Our list of phases has no other structure of this formula, so none was compared.", "r²SCAN+rVV10 can give a metal moments that are too large, or that the real one lacks, and can choose the wrong order."], "caution": "Some of these results are doubtful; see the notes after them.", "structure": {"cell": {"a": 3.661, "b": 27.987, "c": 6.331}, "sites": [["Ta", "2a", 0, 0, 0], ["Nb", "4d", 0, 0.2499, 0.0169], ["W", "2b", 0, 0.5, 0.0318], ["Te", "4d", 0, 0.0616, 0.3521], ["Te", "4d", 0, 0.1845, 0.6831], ["Te", "4d", 0, 0.3157, 0.6841], ["Te", "4d", 0, 0.4338, 0.3474]], "relaxed_in": "r²SCAN+rVV10", "before_relaxation": {"source": "a calculated one, made by putting other elements into a structure from the Materials Project or the Crystallography Open Database and relaxing it with the learned potential PET-OMat", "space_group": "Imm2", "cell": {"a": 3.65, "b": 28.706, "c": 6.334}, "sites": [["Ta", "2a", 0, 0, 0], ["Nb", "4d", 0, 0.2499, 0.0081], ["W", "2b", 0, 0.5, 0.0156], ["Te", "4d", 0, 0.0617, 0.3438], ["Te", "4d", 0, 0.1852, 0.6744], ["Te", "4d", 0, 0.315, 0.6753], ["Te", "4d", 0, 0.4355, 0.3383]]}}, "values": {"formation_energy_eV_per_atom": -0.382, "energy_above_hull_meV_per_atom": 30, "cohesive_energy_eV_per_atom": 4.57, "band_gap_eV": 0.0, "states_at_fermi_level_per_eV_per_atom": 0.21, "unenhanced_sommerfeld_coefficient_mJ_per_K2_per_mol_of_atoms": 0.5, "density_g_per_cm3": 8.04, "volume_Å3_per_atom": 27.03, "magnetic_order": "antiferromagnetic", "kind_of_order_is_decided_in_this_method": true, "net_moment_μB_per_formula_unit": 0.0, "formation_energy_with_spin_orbit_eV_per_atom": -0.374, "band_gap_with_spin_orbit_eV": 0.0, "states_at_fermi_level_with_spin_orbit_per_eV_per_atom": 0.23, "dimensions_of_bonding": 2, "is_polar": true, "nearest_neighbours_Å": {"W–Te": 2.72, "Ta–Te": 2.78, "Nb–Te": 2.79}, "neighbours": {"Ta": "6 Te (4 at 2.78 and 2 at 2.82 Å), 2 W at 3.48 Å and 2 Ta at 3.66 Å [TaTe₆ trigonal prism]", "Nb": "6 Te (1 at 2.79 and 5 at 2.80 Å) [NbTe₆ trigonal prism]", "W": "6 Te (2 at 2.72 and 4 at 2.76 Å) and 2 Ta at 3.48 Å [WTe₆ trigonal prism]", "Te1": "2 W at 2.76 Å and 1 Ta at 2.82 Å", "Te2 and Te3": "3 Nb at 2.79 to 2.80 Å", "Te4": "1 W at 2.72 Å and 2 Ta at 2.78 Å"}, "shortest_distances_of_other_pairs_Å": {"Nb–Nb": 3.66, "W–W": 3.66}, "lowest_mixture_of_other_formulas": [{"formula": "TaNb2Te6", "space_group": "Cm", "share_of_atoms": 0.75, "formation_energy_eV_per_atom": -0.511, "structure_is_by_analogy": true}, {"formula": "WTe2", "space_group": "Pmn2_1", "share_of_atoms": 0.25, "formation_energy_eV_per_atom": -0.115, "structure_is_from": "the Materials Project"}], "energy_above_that_mixture_meV_per_atom": 30}, "notes_on_the_results": {"notes": ["The states at the Fermi level are averaged over about 0.1 eV. Its bands overlap so little that this average may be what gives it most of them, so they and the Sommerfeld coefficient are only rough.", "Through its 6 Te, Ta shares edges with 2 Ta and 4 W. Through its 6 Te, Nb shares edges with 6 Nb. Through its 6 Te, W shares edges with 4 Ta and 2 W.", "The strongest bonds, judged by their lengths, form layers, and the shortest contact between those is Te–Te at 3.92 Å.", "It has no gap, as the valence and conduction bands overlap, by at least 0.17 eV.", "With spin–orbit coupling it has no gap, as the valence and conduction bands overlap by at least 0.19 eV. Without it there is none, as they overlap by at least 0.17 eV. The two overlaps come from different k-points, so a change in them needn't all be the coupling's."]}, "run_times": {"relaxation_and_ground_state": ["r²SCAN+rVV10 single point, 2 runs (12 atoms): 21 s (120 k-points, light settings) and 24 s (36 k-points, spin-polarised) on 4 vCPUs (AMD EPYC).", "r²SCAN+rVV10 single point, 8 runs (spin-polarised, light settings): from 16 s (12 atoms, 120 k-points) to 61 s (24 atoms, 60 k-points) on 16 vCPUs (AMD EPYC), summing to 5.4 min.", "r²SCAN+rVV10 relaxation, 6 runs (spin-polarised): from 59 s (12 atoms, 120 k-points, 9 steps) to 2.8 min (24 atoms, 196 k-points, 4 steps) on 16 vCPUs (AMD EPYC), summing to 10 min.", "r²SCAN+rVV10 single point, 3 runs (24 atoms, 60 k-points, spin-polarised, light settings): 2.2 to 4.2 min each on 16 vCPUs (AMD EPYC), summing to 8.9 min.", "r²SCAN+rVV10 single point with band energies, 2 runs (24 atoms, 196 k-points, spin-polarised): 2.6 min (bands at 25 k-points) and 5.2 min (bands at 130 k-points) on 16 vCPUs (AMD EPYC).", "r²SCAN+rVV10 single point with density of states (24 atoms, 45 k-points, 360-point k-mesh for the density of states, spin-polarised): 2.4 min on 16 vCPUs (AMD EPYC).", "r²SCAN+rVV10+SOC single point with density of states (24 atoms, 45 k-points, 360-point k-mesh for the density of states): 8.7 min on 16 vCPUs (AMD EPYC).", "r²SCAN+rVV10+SOC single point with band energies (24 atoms, 45 k-points, bands at 10 k-points): 3.9 min on 16 vCPUs (AMD EPYC).", "Together these used 13 vCPU-hours."]}}